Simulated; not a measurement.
{"formula": "CaFeNiAs2", "space_group": "I-4m2", "property": "plasma frequency and Fermi velocity", "method": {"name": "r²SCAN", "program": "The DFT code and BoltzTraP2 26.3.1", "known_error": "In our tests on 28 metals, its plasma frequencies missed the measured ones by 13% in the median and were mostly too high, most of all in the magnets Fe and FeSn, at 1.7 and 2.6 times the measured."}, "notes": ["BoltzTraP2 interpolated the bands from 552 irreducible k-points. The sums over the Fermi surface are at 300 K, without spin–orbit coupling, averaged over magnetic domains. The plasma frequency is Drude's, unscreened. All electrons are taken to have one mean free path λ, which isn't calculated. Correlations that make electrons heavier are left out.", "These are the figures of the magnetic order that is given, and can change much with that order.", "The remaining notes are on the crystal's structure and ground state.", "r²SCAN puts the magnetic metals Cr, Fe and Co too low in energy beside many of their compounds, so one that has been made can seem unstable, most of all where that element is among its competing phases.", "r²SCAN can give a metal moments that are too large, or that the real one lacks, and can choose the wrong order."], "structure": {"cell": {"a": 3.988, "c": 10.929}, "sites": [["Ca", "2a", 0, 0, 0], ["Fe", "2c", 0, 0.5, 0.25], ["Ni", "2d", 0, 0.5, 0.75], ["As", "4e", 0, 0, 0.3647]], "relaxed_in": "r²SCAN", "starting_structure": "a calculated one from the Open Quantum Materials Database"}, "values": {"plasma_frequency_eV": 2.02, "rms_fermi_velocity_1e5_m_per_s": 2.65, "resistivity_times_mean_free_path_1e-16_ohm_m2": 33.5, "lowest_plasma_frequency_eV": 1.3, "highest_plasma_frequency_eV": 2.3, "resistivity_times_mean_free_path_along_best_axis_1e-16_ohm_m2": 26.0, "resistivity_times_mean_free_path_along_worst_axis_1e-16_ohm_m2": 79.0}, "ground_state": {"method": "r²SCAN", "program": "dft", "energy_above_hull_meV_per_atom": 12, "magnetic_order": "antiferromagnetic"}, "notes_on_the_results": {"notes": ["The plasma frequency is 2.30 eV in the ab plane and 1.30 along c, with a root mean square of 2.02. On their own k-mesh, these sums have 0.39 states per eV and atom at the Fermi level.", "The resistivity times λ is 26.0 × 10⁻¹⁶ Ω m² in the ab plane and 79.0 along c, with a harmonic mean of 33.5."]}, "run_times": {"this_property": ["r²SCAN single point with band energies, 5 runs (10 atoms, 560 k-points, spin-polarised): from 23 s (bands at 84 k-points) to 86 s (bands at 552 k-points) on 16 vCPUs (AMD EPYC), summing to 4.7 min.", "BoltzTraP2, band interpolation and Boltzmann transport, 3 runs (10 atoms, 8 bands): from 5 s (84 irreducible k-points) to 5 s (552 irreducible k-points) on 4 vCPUs (Intel Xeon), summing to 15 s.", "Together these used 76 vCPU-minutes."]}}